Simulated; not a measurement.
{"formula": "Ca2Ni3PtSi4", "space_group": "P-4m2", "property": "plasma frequency and Fermi velocity", "method": {"name": "r²SCAN", "program": "The DFT code and BoltzTraP2 26.3.1", "known_error": "In our tests on 28 metals, its plasma frequencies missed the measured ones by 13% in the median and were mostly too high, most of all in the magnets Fe and FeSn, at 1.7 and 2.6 times the measured."}, "notes": ["BoltzTraP2 interpolated the bands from 355 irreducible k-points. The sums over the Fermi surface are at 300 K, without spin–orbit coupling. The plasma frequency is Drude's, unscreened. All electrons are taken to have one mean free path λ, which isn't calculated. Correlations that make electrons heavier are left out."], "structure": {"cell": {"a": 3.973, "c": 9.766}, "sites": [["Ca", "2g", 0, 0.5, 0.2583], ["Ni", "1a", 0, 0, 0], ["Ni", "2g", 0, 0.5, 0.624], ["Pt", "1b", 0.5, 0.5, 0], ["Si", "1c", 0.5, 0.5, 0.5], ["Si", "1d", 0, 0, 0.5], ["Si", "2g", 0, 0.5, 0.8621]], "relaxed_in": "r²SCAN", "starting_structure": "a calculated one from the Alexandria database"}, "values": {"plasma_frequency_eV": 4.58, "rms_fermi_velocity_1e5_m_per_s": 5.22, "resistivity_times_mean_free_path_1e-16_ohm_m2": 12.5, "lowest_plasma_frequency_eV": 2.36, "highest_plasma_frequency_eV": 5.35, "resistivity_times_mean_free_path_along_best_axis_1e-16_ohm_m2": 9.09, "resistivity_times_mean_free_path_along_worst_axis_1e-16_ohm_m2": 50.6}, "ground_state": {"method": "r²SCAN", "program": "dft", "energy_above_hull_meV_per_atom": 12, "magnetic_order": "none"}, "notes_on_the_results": {"notes": ["The plasma frequency is 5.35 eV in the ab plane and 2.36 along c, with a root mean square of 4.58. On their own k-mesh, these sums have 0.45 states per eV and atom at the Fermi level.", "The resistivity times λ is 9.09 × 10⁻¹⁶ Ω m² in the ab plane and 50.6 along c, with a harmonic mean of 12.5."]}, "run_times": {"this_property": ["r²SCAN single point with band energies (10 atoms, 294 k-points, bands at 60 k-points): 22 s on 4 vCPUs (AMD EPYC).", "r²SCAN single point with band energies, 4 runs (10 atoms, 294 k-points): from 13 s (bands at 140 k-points) to 19 s (bands at 320 k-points) on 16 vCPUs (AMD EPYC), summing to 64 s.", "BoltzTraP2, band interpolation and Boltzmann transport, 3 runs (10 atoms, 7 bands): from 4 s (60 irreducible k-points) to 6 s (355 irreducible k-points) on 4 vCPUs (AMD EPYC), summing to 15 s.", "Together these used 20 vCPU-minutes."]}}